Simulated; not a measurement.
{"material": "amorphous Zr₆₉Y₃₁ oxide", "nominal_atomic_percent": {"O": 64.85, "Y": 10.9, "Zr": 24.25}, "how_its_cells_were_made": "The learned potential PET-MAD-S 1.6 cooled 6 melts of about 99 atoms (starting temperature 4000 to 4400 K) at 88 to 790 K/ps, with its pressure corrected to DFT's, to 45% of their starting temperature, and then to 300 K in a few ps. VASP, in r²SCAN+rVV10 without spin, then relaxed each glass's atoms and volume at 0 K. Springs kept the hot anions from pairing. So fast a quench leaves more disorder than a real glass has, and the composition may really crystallise or unmix.", "remarks": ["Some of these results are doubtful; see the notes after them."], "cell": "Number 3 of 5. One cell's values scatter about the glass's.", "atoms_in_the_cell": {"O": 63, "Y": 10, "Zr": 24}, "structure": {"method": "A learned potential's quench, last relaxed in r²SCAN+rVV10 by our DFT code.", "cubic_cell_side_angstrom": 10.871, "positions_angstrom": {"O": [[2.31, 6.17, 9.14], [10.36, 10.52, 2.44], [4.26, 3.63, 0.41], [5.63, 0.36, 2.81], [2.86, 3.6, 9.09], [0.47, 4.29, 7.23], [9.0, 10.5, 5.54], [2.39, 4.56, 2.04], [8.7, 9.42, 0.51], [8.92, 7.47, 5.53], [3.22, 8.63, 8.11], [3.75, 1.11, 0.31], [9.45, 6.94, 1.99], [0.89, 6.06, 0.47], [6.67, 6.36, 2.06], [4.08, 2.94, 3.16], [1.51, 3.2, 0.2], [5.63, 8.3, 4.22], [2.58, 3.3, 5.83], [10.04, 3.66, 1.83], [4.84, 5.83, 7.97], [6.53, 3.28, 10.09], [10.15, 3.01, 9.52], [3.36, 0.6, 5.13], [6.36, 8.92, 1.36], [10.18, 1.85, 4.72], [0.7, 10.18, 5.82], [9.57, 7.33, 10.0], [2.55, 6.38, 6.33], [6.63, 6.08, 5.19], [0.88, 9.51, 8.26], [4.19, 9.2, 10.35], [0.31, 1.58, 7.45], [8.01, 1.33, 3.3], [1.16, 8.97, 10.76], [9.26, 1.22, 0.95], [6.83, 7.95, 9.63], [3.41, 8.72, 5.43], [9.42, 5.36, 3.92], [9.61, 10.84, 9.43], [6.68, 0.47, 0.46], [8.35, 4.97, 7.87], [4.93, 3.15, 7.71], [1.2, 0.67, 10.41], [6.84, 3.53, 1.96], [8.4, 9.31, 7.71], [3.75, 9.49, 2.38], [6.03, 10.81, 5.51], [3.84, 6.34, 3.69], [0.74, 7.69, 4.86], [1.04, 4.99, 4.07], [6.23, 2.52, 5.22], [2.93, 0.99, 8.39], [4.48, 6.26, 0.2], [8.56, 1.4, 7.44], [1.38, 1.8, 2.96], [8.52, 3.49, 5.84], [0.02, 7.18, 7.62], [5.78, 8.08, 7.1], [7.8, 5.43, 10.8], [4.47, 4.85, 5.64], [8.13, 8.92, 3.43], [5.66, 0.67, 8.74]], "Y": [[8.57, 7.13, 8.09], [6.52, 4.39, 6.59], [4.74, 7.5, 2.13], [1.39, 1.5, 5.41], [7.44, 10.33, 9.43], [4.72, 1.23, 6.71], [10.74, 5.87, 5.71], [8.61, 3.18, 0.12], [7.27, 9.07, 5.74], [10.26, 9.2, 4.23]], "Zr": [[10.21, 1.8, 2.73], [9.63, 3.37, 7.57], [2.64, 5.02, 10.79], [4.92, 10.42, 0.93], [0.02, 5.38, 2.33], [6.0, 2.3, 3.25], [2.53, 10.11, 9.41], [6.02, 4.81, 0.63], [8.01, 7.4, 0.59], [3.02, 4.54, 4.1], [10.53, 10.4, 0.29], [4.88, 7.61, 8.89], [2.73, 2.47, 1.59], [1.7, 8.42, 6.53], [8.0, 6.67, 3.79], [10.07, 10.63, 7.42], [0.66, 7.34, 9.62], [7.8, 10.46, 2.05], [4.64, 6.95, 5.57], [1.25, 2.28, 9.2], [8.19, 1.55, 5.42], [3.11, 4.7, 7.32], [4.83, 2.35, 9.59], [4.43, 10.02, 4.26]]}}, "density": {"method": "The volume that VASP's r²SCAN+rVV10 gave after the learned potential's quench.", "known_error": "It was 4% from the measured density (root mean square) in 45 oxide glasses and dense films.", "g_per_cm3": 5.28}, "thermal_conductivity": {"method": "Calculated by the harmonic theory of Allen and Feldman, in r²SCAN+rVV10 without spin, by our plane-wave PAW DFT code. That relaxed the cell's atoms again at its volume, to 0.003 eV/Å, and found its force constants by perturbation theory, at 500 eV and Γ. They were interpolated to 4×4×4 wavevectors, with the long-ranged forces of the Born charges. A mode's diffusivity sums its couplings to the others by the heat flux, and we gave that sum's delta function a Gaussian's standard deviation of 1.1 meV, which is four spacings of the lower half of the modes. The modes have Bose–Einstein statistics, and the structure is frozen at every temperature. Anharmonicity, the long free paths of sound waves, any electrons' heat and a film's interfaces are left out.", "known_error": "It usually reads low, and it failed its check on films. For about 55 bulk oxide glasses at room temperature, it gave a median 0.8 of the measured value, and 0.65 to 1.1 for eight in ten. About a quarter of those were measured as diffusivities, which we multiplied by our own heat capacities. For 19 oxide and nitride films the median was 0.8 too, but that range was 0.5 to 1.6, and it predicted the changes between one laboratory's films no better than assuming none. In–Zn and In–Ga–Zn oxides read 0.45 to 0.75, and no oxide of Hf or Zr could be checked. Other temperatures are nearly unchecked, and the cold values can be much lower still, as Si₃N₄'s was at 100 K.", "at_300_k_w_per_m_k": 0.993, "along_x_y_and_z_at_300_k_w_per_m_k": [1.01, 0.986, 0.988], "by_temperature_w_per_m_k": {"100 K": 0.5, "150 K": 0.698, "200 K": 0.835, "250 K": 0.929, "300 K": 0.993, "400 K": 1.07, "500 K": 1.11, "600 K": 1.14}}, "dielectric_response": {"method": "Perturbation theory in r²SCAN+rVV10 by our DFT code, on a shifted 2×2×2 mesh, with the ions' part from the harmonic modes at Γ. One soft mode can dominate that part in a cell.", "known_error": "These weren't themselves checked against measurements. In 356 oxide cells both constants were a median 2% above those of a method in VASP, whose static constant erred by about 25% against measured oxides. That one was 1.6 to 1.8 times too high for five of nine films with much La or Zr, and only 0.4 to 0.6 of the four highest measured constants, those of Nb₂O₅, SrTa₂O₆, LaLuO₃ and a bismuth borate.", "electronic_dielectric_constant": 4.39, "static_dielectric_constant": 20.6, "mean_born_charges_e": {"O": -2.52, "Y": 3.9, "Zr": 5.0}}, "notes_on_the_results": {"remarks": ["1 of the 6 melts showed Bragg peaks at first, and ended amorphous only when cooled again, faster.", "1 of the 6 melts ended with crystallites or stacked layers, and is left out."]}, "run_times": ["r²SCAN+rVV10 relaxation, perturbation theory with a field and Allen–Feldman sums in our DFT code (97 atoms): 544 s on 16 vCPUs (AMD EPYC)."]}